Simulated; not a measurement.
{"formula": "Mg3TiZn8", "space_group": "P3m1", "property": "relaxed structure and formation energy", "method": {"name": "r²SCAN", "program": "dft", "known_error": "On alloys and other crystals with few anions or none in our tests, it missed measured formation enthalpies by 0.05 eV per atom and volumes by 1.5% on average. Its competing phases and elements may have used any of our builds. Put on one zero, their energies agreed within 0.13 meV per atom in nine of ten, but about one magnetic run in fifty ended in another state."}, "notes": ["A learned potential took the relaxation's first steps, and DFT finished it. No distortion of lower symmetry was looked for, except any that an order of spins or orbitals brings, so the crystal may be unstable against one.", "The hull is built from a list of measured and predicted phases of these elements, in the same method. Most of those were relaxed by a learned potential and then loosely by DFT, which in a few left the potential's cell as it was.", "In our tests the cohesive energies of 22 transition metals missed by 0.4 eV per atom on average, and a compound carries its elements' errors in proportion.", "The states at the Fermi level are averaged over about 0.1 eV.", "A label such as Mg1 counts that element's sites, in the structure's order.", "The formation energy is relative to hcp Mg, ω-Ti (lower in r²SCAN than its usual form) and hcp Zn.", "Our list of phases has no other structure of this formula, so none was compared.", "r²SCAN can give a metal moments that are too large, or that the real one lacks, and can choose the wrong order."], "caution": "Some of these results are doubtful; see the notes after them.", "values": {"formation_energy_eV_per_atom": -0.164, "energy_above_hull_meV_per_atom": 32, "cohesive_energy_eV_per_atom": 1.96, "band_gap_eV": 0.0, "states_at_fermi_level_per_eV_per_atom": 0.35, "unenhanced_sommerfeld_coefficient_mJ_per_K2_per_mol_of_atoms": 0.82, "density_g_per_cm3": 5.67, "volume_Å3_per_atom": 15.7, "magnetic_order": "antiferromagnetic", "kind_of_order_is_decided_in_this_method": true, "net_moment_μB_per_formula_unit": 0.0, "dimensions_of_bonding": 3, "is_polar": true, "nearest_neighbours_Å": {"Zn–Zn": 2.49, "Ti–Zn": 2.91, "Mg–Zn": 2.93}, "neighbours": {"Mg1": "12 Zn (3 at 2.93, 3 at 2.99 and 6 at 3.00 Å), 3 Ti at 3.10 Å and 1 Mg at 3.18 Å", "Mg2": "12 Zn (3 at 2.98, 3 at 2.99 and 6 at 3.02 Å) and 4 Mg (3 at 3.15 and 1 at 3.18 Å)", "Mg3": "12 Zn (6 at 2.96, 3 at 3.02 and 3 at 3.08 Å), 1 Ti at 3.10 Å and 3 Mg at 3.15 Å", "Ti": "12 Zn (3 at 2.91, 3 at 2.98 and 6 at 3.01 Å) and 4 Mg at 3.10 Å", "Zn1": "6 Zn (3 at 2.56 and 3 at 2.62 Å) and 6 Mg (3 at 2.98 and 3 at 3.02 Å) [icosahedron]", "Zn2": "6 Zn (3 at 2.54 and 3 at 2.56 Å), 3 Ti at 2.98 Å and 3 Mg at 2.99 Å [icosahedron]", "Zn3": "6 Zn (2 at 2.49, 2 at 2.56 and 2 at 2.62 Å), 1 Ti at 2.91 Å and 5 Mg (2 at 3.00, 2 at 3.02 and 1 at 3.08 Å) [icosahedron]", "Zn4": "6 Zn at 2.51 to 2.62 Å, 4 Mg (1 at 2.93, 2 at 2.96 and 1 at 2.99 Å) and 2 Ti at 3.01 Å [icosahedron]"}, "lowest_mixture_of_other_formulas": [{"formula": "MgZn2", "space_group": "P6_3/mmc", "share_of_atoms": 0.75, "formation_energy_eV_per_atom": -0.165, "structure_is_from": "the Materials Project"}, {"formula": "TiZn2", "space_group": "P6_3/mmc", "share_of_atoms": 0.25, "formation_energy_eV_per_atom": -0.29, "structure_is_from": "the Materials Project"}], "energy_above_that_mixture_meV_per_atom": 32}, "structure": {"cell": {"a": 5.106, "c": 8.347}, "sites": [["Mg", "1a", 0, 0, 0], ["Mg", "1a", 0, 0, 0.3814], ["Mg", "1b", "1/3", "2/3", 0.5142], ["Ti", "1b", "1/3", "2/3", 0.8853], ["Zn", "1c", "2/3", "1/3", 0.4364], ["Zn", "1c", "2/3", "1/3", 0.9398], ["Zn", "3d", 0.4959, 0.5041, 0.1881], ["Zn", "3d", 0.836, 0.164, 0.6947]], "relaxed_in": "r²SCAN", "before_relaxation": {"source": "a calculated one, made by putting other elements into a structure from the Materials Project or the Crystallography Open Database and relaxing it with the learned potential PET-OMat", "space_group": "P3m1", "cell": {"a": 5.158, "c": 8.473}, "sites": [["Mg", "1a", 0, 0, 0], ["Mg", "1a", 0, 0, 0.3823], ["Mg", "1b", "1/3", "2/3", 0.5197], ["Ti", "1b", "1/3", "2/3", 0.8884], ["Zn", "1c", "2/3", "1/3", 0.4372], ["Zn", "1c", "2/3", "1/3", 0.9397], ["Zn", "3d", 0.4955, 0.5045, 0.1876], ["Zn", "3d", 0.8362, 0.1638, 0.6975]]}}, "notes_on_the_results": {"notes": ["In its magnetic order, a distortion strains the crystal by up to 0.4% and shifts atoms by up to 0.01 Å, which is averaged out in the structure that is given."]}, "run_times": {"relaxation_and_ground_state": ["The learned potential PET-MAD, first guess at the structure, which DFT may not use (12 atoms): 14 s on 4 vCPUs (AMD EPYC).", "r²SCAN single point, 4 runs (12 atoms): from 13 s (240 k-points, light settings) to 28 s (288 k-points, spin-polarised, light settings) on 4 vCPUs (AMD EPYC), summing to 83 s.", "r²SCAN single point, 7 runs (spin-polarised): from 15 s (24 atoms, 144 k-points, light settings) to 97 s (24 atoms, 240 k-points) on 16 vCPUs (AMD EPYC), summing to 4.3 min.", "r²SCAN relaxation, 3 runs (spin-polarised): from 16 s (12 atoms, 243 k-points, 4 steps) to 88 s (24 atoms, 120 k-points, 5 steps) on 16 vCPUs (AMD EPYC), summing to 2.6 min.", "r²SCAN single point with band energies (24 atoms, 240 k-points, bands at 204 k-points, spin-polarised): 2.3 min on 16 vCPUs (AMD EPYC).", "Together these used 2.6 vCPU-hours."]}}